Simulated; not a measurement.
{"formula": "K2SmHoTe4", "space_group": "P2/m", "property": "refractive index and optical absorption", "method": {"name": "r²SCAN+rVV10 by independent particles, moved to HSE06's gap, without excitons, local fields, phonons or spin–orbit coupling", "program": "our DFT code", "known_error": "We have no test with 4f electrons held in the core, and in our tests on 54 other crystals with direct gaps over 1.2 eV, it missed the refractive index measured below the gap by 3% on average."}, "notes": ["If p, d or f levels of Te form a band edge, spin–orbit coupling mixes them, which can brighten a weak or forbidden transition, though not one that parity forbids, and can shrink the spread between polarisations. The 4f electrons of Sm and Ho are held in the core, so every transition from or to them is missing, and the real crystal can absorb light below these onsets.", "The onsets share the error of HSE06's gap. In our tests on six semiconductors with 4f electrons in the core, HSE06's gap was narrower than the measured one, mostly an edge of absorption, by 0.35 eV on average and by up to 0.6.", "The remaining notes are on the crystal's structure and ground state.", "Sm and Ho are calculated as trivalent, with their 4f electrons held in the core, so those moments and levels are left out. Their PAW files are pslibrary's, regenerated with an added f projector that was set by agreement with VASP.", "Sm's empty 4f level may really lie below the conduction band, and narrow the gap.", "The gap in r²SCAN+rVV10 is typically 20 to 30% too narrow, by our tests.", "With spin–orbit coupling a gap in r²SCAN+rVV10 is usually too narrow, so it needn't be nearer the real one than the gap without.", "The ground state's values with spin–orbit coupling are our DFT code's without it, plus the changes that VASP finds in r²SCAN, since our DFT code can't add it with our PAW files that hold 4f electrons in the core."], "caution": "Some of these results are doubtful; see the notes after them.", "values": {"refractive_index_at_long_wavelengths": 2.51, "electronic_permittivity": 6.3, "refractive_index_at_589_nm": 2.83, "refractive_index_at_589_nm_by_polarisation": {"perpendicular to the ab plane": 2.6, "along a": 2.94, "along b": 2.94}, "birefringence_at_long_wavelengths": 0.182, "birefringence_at_589_nm": 0.338, "abbe_number": null, "onset_of_direct_absorption_at_1_per_μm_eV": 2.75, "onset_above_band_gap_eV": 0.88, "onset_of_direct_absorption_at_10_per_μm_eV": 2.86, "direct_absorption_at_589_nm_per_μm": 0.066, "efficiency_of_an_ideal_solar_cell_0.5_μm_thick_by_direct_absorption_percent": 7.3}, "structure": {"cell": {"a": 7.766, "b": 4.482, "c": 8.507, "beta": 107.7}, "sites": [["K", "1a", 0, 0, 0], ["K", "1e", 0.5, 0.5, 0], ["Sm", "1f", 0, 0.5, 0.5], ["Ho", "1g", 0.5, 0, 0.5], ["Te", "2m", 0.2433, 0, 0.7144], ["Te", "2n", 0.2679, 0.5, 0.2884]], "relaxed_in": "r²SCAN+rVV10", "starting_structure": "a calculated one from the Alexandria database"}, "ground_state": {"method": "r²SCAN+rVV10", "program": "our DFT code", "energy_above_hull_meV_per_atom": 2, "magnetic_order_without_4f_moments": "none"}, "notes_on_the_results": {"notes": ["Every transition is moved up by 0.36 eV, which makes the least direct gap 1.88 eV, as in HSE06. That is also its band gap, to within 0.02 eV.", "The transition across r²SCAN+rVV10's least direct gap, at Γ, is weak: its Kane energy 2|p|²/m is 0.04 eV, as a mean over polarisations. That is summed over the 2 transitions within about 0.03 eV of the lowest. The first transition at that point whose mean Kane energy is 1 eV or more lies 0.93 eV higher.", "Direct absorption that is under 1 per μm, but can still matter in a thick piece, begins at the least direct gap of 1.88 eV.", "Some polarisation reaches 1 per μm at 2.72 eV, and at 2.86 eV all of them do, a spread of 0.14 eV. The first polarisation lies along b and the last nearly perpendicular to the ab plane, 90° apart.", "Up to 9 eV, the mean ε₂, smoothed by 0.1 eV, has peaks of 12 at 3.1 eV, 9.4 at 5.3 eV and 8.7 at 6.4 eV.", "Light of 589 nm lies above the direct gap, so the index there is the real part of a complex one, which we haven't tested and which can change fast with the wavelength. The mean index rises by 0.4125 from 656 to 486 nm, for an Abbe number of 4.4, which doesn't count, since the crystal absorbs at or near those wavelengths.", "Sunlight (AM1.5G) offers 17.8 mA/cm² above the band gap of 1.87 eV, of which a film 500 nm thick on a mirror, with no reflection at its front, absorbs 5.2. With only the radiative loss of a perfect absorber with that gap, a film's efficiency would be 7.3%.", "Spin–orbit coupling, which is left out, narrows the least direct gap by an estimated 0.30 eV, and may move the onsets by as much. The absorption at 589 nm could then be much stronger. A solar cell's efficiency could be far from this one.", "The remaining notes are on the crystal's structure and ground state.", "The ground state's band edges weren't searched for again with spin–orbit coupling, so its gap with that may be too wide."]}, "run_times": {"this_property": ["Our DFT code, HSE06 single point with band energies (8 atoms, 45 k-points, bands at 4 k-points): 1.9 min on 16 vCPUs (Intel Xeon).", "Our DFT code, r²SCAN+rVV10 single point with independent-particle optics (8 atoms, 60 k-points, 30-point k-mesh for the optics, 111 bands, k·p interpolation between the k-points): 71 s on 4 vCPUs (Intel Xeon).", "Our DFT code, r²SCAN+rVV10 single point with independent-particle optics (8 atoms, 60 k-points, 1 k-point for the optics, 27 empty bands): 34 s on 4 vCPUs (Intel Xeon).", "Together these used 37 vCPU-minutes."]}}